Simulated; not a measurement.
{"title": "A matched pair for the selective deposition of HfO₂: HfCl₄, with SiH₃(nBu) as the inhibitor, on Ru(0001) and on HfO₂", "precursor": "HfCl₄ [hafnium tetrachloride]", "inhibitor": "SiH₃(nBu) [butylsilane]", "series": ["Selective deposition: HfCl₄ [hafnium tetrachloride], after each inhibitor, on two surfaces. The first is bare Ru(0001), and the second is amorphous HfO₂ with 6.7 OH per nm²"], "method": "Plane-wave PAW DFT, on periodic slabs. Learned potentials quenched any glass and proposed the poses and paths, and r²SCAN+rVV10 refined the lowest, so it gives the structures, bond lengths and charges. The other functionals' energies are single points on those structures, with hybrids only where the slab has a gap. A lower pose or path may exist, and only a few sorts of first reaction were searched. On a layer those were up to three sorts at what is left of the surface, and one attack on the inhibitor.", "known_errors": "Such calculations failed our test of whether they predict a measured selectivity. A kinetic rule, which we fixed beforehand, turned their energies into a call of growth on one surface, on the other, or with no selectivity. It was right for 22 of 50 published cases (44%), where always saying “no selectivity” is right for 25. Of the 25 selective cases it got 6 and had 3 backwards, and it called 9 of the other 25 selective. Where all the functionals agreed it was right for 19 of 38. On 24 further cases it got 11, as does that same guess. This tests the slabs, the energies and that rule together, and says nothing of any one energy's accuracy. The simpler comparisons of rates that are given here weren't tested themselves, and neither they nor the methods' agreement should be read as a forecast of whether or where a film grows. Each surface is one small, ideal patch, which is taken to stay as it is. A rate is that of the most reactive site that was found, however scarce, so a face with few such sites can seem as reactive as one with many. Steps, grain boundaries, dirt, later reactions, the precursor's decomposition in the gas and the growth of nuclei are left out, so a ratio of first steps' rates isn't a film's selectivity. This method's transition states missed our check against measurements: r²SCAN+rVV10 put 18 of 19, mostly of small molecules on silicon and metals, lower against the gas than experiments do, and was off by 0.38 eV on average (76% of their mean size, or 3.7 decades in a rate at 250 °C), and rev-vdW-DF2 by 0.30 eV (59%). A second check judged r²SCAN+rVV10's mean errors by pass marks that we fixed beforehand. Its measurements are mostly of small molecules, and its desorptions mostly of weakly bound ones, near 200 K. The 55 free-energy barriers to desorption from metals were 22% off, mostly too high, which passes, but is no better than guessing one value for all (rev-vdW-DF2 was 30% off, mostly too low, and misses). Without Au and Ag r²SCAN+rVV10's error is 32%, which would miss. The 31 on bare oxides and graphite were 18% off, which passes (rev-vdW-DF2 was 29% off, and misses). The 20 prefactors of desorption were 1.5 decades off, mostly too high, which only just passes, but is no better than guessing one value for all. The 16 free-energy barriers to a first reaction on metals were 26% off, mostly too low, which misses (rev-vdW-DF2 was 26% off, mostly too low, and misses). The 14 free-energy barriers to a layer's decomposition on metals were 51% off, mostly too high, which misses, and is no better than guessing one value for all (rev-vdW-DF2 was 50% off, and misses). The worst was four times too high, in a perfect layer that left its fragments no free site, and 3 more layers gave no value. The 10 chances that a precursor reacts at a collision were 4.2 decades off, too high in 8, which misses, and is no better than guessing one value for all (rev-vdW-DF2 was 4.0 decades off, too high in 8, and misses). About half of those references are our estimates from the dose that saturates a face, whereas the calculation is for its best site. The 12 chances that H₂ or CH₄ reacts at a collision with a metal were 1.6 decades off, too high in 12, which passes (rev-vdW-DF2 was 1.0 decades off, too high in 10, and passes). The 43 full layers' densities were 27% off, which misses. On metals the outcome was right for 42 of 43 molecules that react on heating, and 18 of 27 that leave whole, which misses. Another 5 of its slowest cases hadn't ended. No rate was checked for a precursor of Mo, Ru or Hf, on a native oxide, or for any precursor on a layer.", "definitions": "Energies are electronic ones, in eV, with no zero-point term. A binding energy, a top and a reaction energy count from the surface and the molecule apart, and are negative where they lie lower. A reaction's top is its highest saddle, or what stands in for one, and its products may lie higher still. Its barrier is that top above the whole molecule's bound state, as it's given. No barrier was searched between that state and the gas or a path's start, so the desorption barrier is taken as the binding's size. A reaction's values are those of the site where its path was followed, and its product may lie lower at another. A table of the fastest reaction's rates takes each method's own fastest at each temperature. But on a layer each reaction's way in from the gas was followed too, and gives the top where it's the harder step. A layer's loss counts from the intact layer, with any co-reactant apart. It's that of one of the better-held molecules, so a weaker one may go sooner, and the last ones later. A method that has no value for it is given r²SCAN+rVV10's in the fates. Those and the uptakes are a freshly dosed layer's, before any co-reactant. A star marks what is bound to the surface, and ·H a molecule or ligand that has taken up a hydrogen.", "rates": {"about": "Rates are by transition-state theory, from each named method's energies on r²SCAN+rVV10's structures, with a value for each temperature. The spread is the range of the methods' logarithms. rev-vdW-DF2 and optB88-vdW are close kin, so their agreement shows little. Gases are ideal, with their translation, rigid rotation, symmetry number and spin. Calculated vibrations are r²SCAN+rVV10's harmonic ones, of the whole molecule and of the surface's light atoms that it engages. A small imaginary one counts as real, and any under 50 cm⁻¹ is raised to that. Vibrations from the clean face are r²SCAN+rVV10's harmonic ones for the same sort of state without the inhibitor, so they leave out any entropy that crowding takes. Estimated vibrations come from a rule of ours, which turns a gas's rigid motions into soft vibrations and is fitted to calculated ones, so their prefactors are only typical ones. On 919 calculated states, most of them outside that fit, it misses the free energy's thermal part by 12% on average (about 13-fold in a rate at 280 °C), and by far more with bulky ligands, so it's shifted to match a like calculated state where there is one. Every site is taken to cover 0.2 nm², to match the calculated one, to ignore its neighbours and to trap each molecule that strikes it while it's empty. Desorption follows from that by detailed balance. “At once” marks a constant over kT/h, about 10¹³ s⁻¹, where this theory fails and no spread is given. A reaction's rate is how fast an unreacted site is converted for good, if that were its only reaction. A product can fall back until its by-product leaves, or until a further step uses it up, which is assumed to take a second. Only the time that a site spends unreacted is counted, so a rate can exceed that step's. An H atom that splits off an arriving molecule on a metal is assumed not to return. The rate includes the wait for a molecule, so it can't exceed the collisions, and methods that all reach that limit may still differ on the barrier. Tunnelling, other conformers and a weakly bound molecule's free gliding are left out, so the spread isn't the whole error. These are single steps on an ideal face, and not rates of growth.", "celsius": [150, 250, 350], "pressures_Pa": {"precursor": 10, "inhibitor": 100}}, "surfaces": {"Ru(0001)": {"is": "bare Ru(0001)", "work_function_eV": {"r²SCAN+rVV10": 5.15}}, "HfO₂": {"is": "amorphous HfO₂ with 6.7 OH per nm²", "note": "This is one patch of 1.2 nm² of one glass, whose sites differ from each other and from other patches'.", "slab's_band_edges_from_the_vacuum_eV": {"r²SCAN+rVV10": {"highest_filled": -5.69, "lowest_empty": -1.4}, "HSE06-D3(BJ)": {"highest_filled": -6.39, "lowest_empty": -1.07}}}}, "precursor_on_the_clean_surfaces": {"Ru(0001)": {"cell": "1.01 nm², 64 atoms before the gas, 3×3 k-points and 510 eV", "whole_molecule": {"held_by": "4 bonds between its Hf and the face's Ru and 3 bonds between its Cl and the face's Ru", "shortest_distances_Å": {"its Hf to the face's Ru": 2.54, "its Cl to the face's Ru": 2.45}, "its_most_stretched_bond": "Hf–Cl, by 10%", "bader_charge_of_the_bound_molecule_e": -0.32, "binding_energy_eV": {"r²SCAN+rVV10": -2.91, "rev-vdW-DF2": -2.4, "optB88-vdW": -2.38, "spread": "0.53 eV (18%)"}, "vibrations": "calculated", "desorption": {"log10_prefactor_per_second_at_250_C": 17.1, "log10_rate_constant_per_second": {"r²SCAN+rVV10": [-16.3, -9.9, -5.6], "rev-vdW-DF2": [-10.2, -5.0, -1.4], "optB88-vdW": [-9.9, -4.7, -1.2], "spread": [6.4, 5.2, 4.4]}}}, "fastest_reaction_by_r²SCAN+rVV10_at_250_C": {"equation": "HfCl₄ → HfCl₃* + Cl*", "doubts": ["Some of these results are doubtful; see the notes after them."], "sort": "scission of its Hf–Cl bond", "lengths_at_its_top_Å": {"Hf–Cl, parting": 4.21}, "bader_charge_of_the_gas's_atoms_at_its_end_e": -0.28, "reaction_energy_eV": {"r²SCAN+rVV10": -2.92, "rev-vdW-DF2": -2.41, "optB88-vdW": -2.32, "spread": "0.60 eV (21%)"}, "vibrations": "calculated", "log10_prefactor_per_second_at_250_C": 12.7, "notes_on_the_results": {"doubts": ["By r²SCAN+rVV10 at 250 °C its product mostly falls back, so its rate rests on the assumed further step, and would be higher if that is quicker, as when its parts move apart on the metal or one of them desorbs.", "Its saddle is very loose, or another motion's."]}}}, "HfO₂": {"cell": "1.19 nm², 105 atoms before the gas, 1×1 k-points and 540 eV", "whole_molecule": {"held_by": "2 bonds between its Hf and the face's O, 1 bond between its Cl and the face's Hf and 2 hydrogen bonds between its Cl and the face's H", "shortest_distances_Å": {"its Hf to the face's O": 2.13, "its Cl to the face's Hf": 2.75, "its Cl to the face's H": 2.24}, "its_most_stretched_bond": "Hf–Cl, by 9%", "bader_charge_of_the_bound_molecule_e": -0.12, "binding_energy_eV": {"r²SCAN+rVV10": -2.85, "rev-vdW-DF2": -2.36, "optB88-vdW": -2.59, "HSE06-D3(BJ)": -3.03, "ωB97M-V": -3.01, "spread": "0.67 eV (24%)"}, "vibrations": "calculated", "desorption": {"log10_prefactor_per_second_at_250_C": 17.6, "log10_rate_constant_per_second": {"r²SCAN+rVV10": [-15.0, -8.7, -4.5], "rev-vdW-DF2": [-9.2, -4.1, -0.6], "optB88-vdW": [-11.9, -6.3, -2.5], "HSE06-D3(BJ)": [-17.2, -10.5, -6.0], "ωB97M-V": [-16.9, -10.3, -5.9], "spread": [8.0, 6.4, 5.4]}}}, "fastest_reaction_by_r²SCAN+rVV10_at_250_C": {"equation": "O–H* + HfCl₄ → O–HfCl₃* + HCl", "sort": "exchange of its Cl with the face's O–H", "lengths_at_its_top_Å": {"O–H, parting": 1.39, "H–Cl, forming": 1.43, "Hf–O, forming": 1.88}, "reaction_energy_with_the_by_product_in_the_gas_eV": {"r²SCAN+rVV10": -1.53, "rev-vdW-DF2": -1.23, "optB88-vdW": -1.38, "HSE06-D3(BJ)": -1.68, "ωB97M-V": -1.65, "spread": "0.45 eV (29%)"}, "desorption_barrier_of_the_by_product_eV": {"r²SCAN+rVV10": 0.39, "rev-vdW-DF2": 0.37, "optB88-vdW": 0.41, "HSE06-D3(BJ)": 0.42, "ωB97M-V": 0.34, "spread": "0.08 eV (21%)"}, "vibrations": "calculated", "log10_prefactor_per_second_at_250_C": 12.5}, "other_reactions": [{"equation": "HfCl₄ → HfCl₃* + Cl*", "r²SCAN+rVV10": {"reaction_energy_eV": -2.65}, "notes_on_the_results": {"doubts": ["At 250 °C its product mostly falls back."]}}]}}, "inhibitor_on_the_clean_surfaces": {"Ru(0001)": {"cell": "1.01 nm², 64 atoms before the gas, 3×3 k-points and 510 eV", "whole_molecule": "No adsorbed state in which it stays whole is given.", "fastest_reaction_by_r²SCAN+rVV10_at_250_C": {"equation": "SiH₃(nBu) → SiH₂(nBu)* + H*", "doubts": ["Some of these results are doubtful; see the notes after them."], "sort": "scission of its Si–H bond", "bader_charge_of_the_gas's_atoms_at_its_end_e": 0.16, "reaction_energy_eV": {"r²SCAN+rVV10": -4.11, "rev-vdW-DF2": -3.54, "optB88-vdW": -3.3, "spread": "0.81 eV (20%)"}, "vibrations": "calculated", "notes_on_the_results": {"doubts": ["No barrier was found on the path to its product, so its rate is an upper limit."]}}, "other_reactions": [{"equation": "SiH₃(nBu) → C₄H₁₁Si* + H*, by C–H scission", "r²SCAN+rVV10": {"reaction_energy_eV": -2.97}}], "notes_on_the_results": {"doubts": ["No bound state of the whole molecule was found, as the poses that DFT relaxed reacted."]}}, "HfO₂": {"cell": "1.19 nm², 105 atoms before the gas, 1×1 k-points and 540 eV", "whole_molecule": {"held_by": "no bond or hydrogen bond, going by distances", "shortest_distances_Å": {"its H to the face's Hf": 2.43}, "bader_charge_of_the_bound_molecule_e": 0.0, "binding_energy_eV": {"r²SCAN+rVV10": -0.85, "rev-vdW-DF2": -0.7, "optB88-vdW": -0.96, "HSE06-D3(BJ)": -1.05, "ωB97M-V": -0.94, "spread": "0.35 eV (41%)"}, "vibrations": "calculated", "desorption": {"log10_prefactor_per_second_at_250_C": 17.3, "log10_rate_constant_per_second": {"r²SCAN+rVV10": [8.4, 10.1, 11.3], "rev-vdW-DF2": [10.1, 11.5, 12.4], "optB88-vdW": [7.1, 9.0, 10.3], "HSE06-D3(BJ)": [6.0, 8.1, 9.6], "ωB97M-V": [7.3, 9.3, 10.5], "spread": [3.4, 2.8]}}}, "fastest_reaction_by_r²SCAN+rVV10_at_250_C": {"equation": "O–H* + SiH₃(nBu) → O–SiH₂(nBu)* + H₂", "doubts": ["Some of these results are doubtful; see the notes after them."], "sort": "exchange of its H with the face's O–H", "lengths_at_its_top_Å": {"O–H, parting": 1.1, "Si–H, parting": 1.72, "H–H, forming": 1.17, "Si–O, forming": 1.66}, "reaction_energy_with_the_by_product_in_the_gas_eV": {"r²SCAN+rVV10": -1.33, "rev-vdW-DF2": -1.16, "optB88-vdW": -1.36, "HSE06-D3(BJ)": -1.38, "ωB97M-V": -1.3, "spread": "0.22 eV (17%)"}, "the_same_with_the_product_settled_to_a_lower_form_which_the_rates_do_not_use_eV": {"r²SCAN+rVV10": -1.46, "rev-vdW-DF2": -1.28, "optB88-vdW": -1.54, "HSE06-D3(BJ)": -1.54, "ωB97M-V": -1.51, "spread": "0.26 eV (18%)"}, "desorption_barrier_of_the_by_product_eV": {"r²SCAN+rVV10": 0.08, "rev-vdW-DF2": 0.08, "optB88-vdW": 0.1, "HSE06-D3(BJ)": 0.1, "ωB97M-V": 0.09, "spread": "0.02 eV"}, "vibrations": "calculated", "log10_prefactor_per_second_at_250_C": 10.9, "notes_on_the_results": {"doubts": ["Another proposed path, which might be lower, came to nothing in DFT."]}}, "other_reactions": [{"equation": "SiH₃(nBu) → SiH₂(nBu)* + H*, with one of the face's OH pulled off it and onto the Si in the product's settled form, so that the unit has no bond to the face", "doubts": ["Some of these results are doubtful; see the notes after them."], "r²SCAN+rVV10": {"reaction_energy_eV": -0.22}, "notes_on_the_results": {"doubts": ["At 250 °C its product mostly falls back.", "Its product is a neutral SiC₄H₁₂O with no bond to the face, which could desorb. That wasn't calculated, so its rate isn't that of anything's staying, and leaves out any escape before that product falls back.", "Its reaction energy is that of a lower form of the product, to which no way was calculated."]}}]}}, "inhibitor_layers": {"Ru(0001)": {"form": "a layer of SiC₄H₁₀ from SiH₃(nBu), held by Si–Ru bonds (SiH₃(nBu) → SiC₄H₁₀* + H₂)", "molecules_in_the_cell": 10, "molecules_per_nm2": 6.3, "height_Å": 7.8, "bonds_to_the_face": {"Si–Ru": {"for_each_molecule": 3.0, "mean_Å": 2.36}}, "share_of_the_face_hidden_from_above": 1.0, "widest_opening_from_above_Å": 0.0, "widest_opening_with_one_missing_Å": 0.6, "energy_of_adding_the_first_eV": {"r²SCAN+rVV10": -2.83, "rev-vdW-DF2": -2.51, "optB88-vdW": -2.39, "spread": "0.44 eV (16%)"}, "loss_by_heat": {"equation": "SiC₄H₁₀* + SiC₄H₉* + H* → Si₂C₄H₁₁* + C₄H₉*", "doubts": ["Some of these results are doubtful; see the notes after them."], "reaction_energy_eV": {"r²SCAN+rVV10": 2.08, "rev-vdW-DF2": 1.89, "optB88-vdW": 1.96, "spread": "0.19 eV (9%)"}, "vibrations": "calculated and estimated", "log10_rate_of_crossing_its_top_per_molecule_per_second": {"r²SCAN+rVV10": [-16.7, -10.9, -7.0], "rev-vdW-DF2": [-13.9, -8.7, -5.1], "optB88-vdW": [-14.7, -9.4, -5.7], "spread": [2.8, 2.2, 1.9]}, "notes_on_the_results": {"doubts": ["By r²SCAN+rVV10 at 250 °C its product mostly falls back, so its rate of crossing is an upper limit on its decomposing by this path.", "In SiC₄H₁₀* + SiC₄H₉* + H* → Si₂C₄H₁₁* + C₄H₉* nothing was followed to the gas. Its products lie where the path ended, which may be far above their lowest places. So the molecule may decompose nearly as fast as it crosses that top."]}}}, "HfO₂": {"form": "a layer of SiC₄H₁₁ from SiH₃(nBu), held by Si–O bonds, in place of some of the face's H (SiH₃(nBu) + H* → SiC₄H₁₁* + H₂)", "molecules_in_the_cell": 5, "molecules_per_nm2": 4.2, "height_Å": 6.0, "bonds_to_the_face": {"Si–O": {"for_each_molecule": 1.0, "mean_Å": 1.65}}, "share_of_the_face_hidden_from_above": 0.97, "widest_opening_from_above_Å": 1.0, "widest_opening_with_one_missing_Å": 1.7, "face's_protons_left_in_the_cell": {"O–H": 3}, "energy_of_adding_the_first_eV": {"r²SCAN+rVV10": -1.6, "rev-vdW-DF2": -1.43, "optB88-vdW": -1.68, "HSE06-D3(BJ)": -1.64, "ωB97M-V": -1.64, "spread": "0.25 eV (16%)"}, "notes_on_the_results": {"doubts": ["By r²SCAN+rVV10 this form wouldn't be taken up in 100 s at 100 Pa and then stay for a second, between 100 and 300 °C, so the layer may not form."]}}}, "precursor_on_a_full_layer": {"Ru(0001)": {"cell": "1.57 nm², with 250 atoms in the slab and its layer, 2×2 k-points and a cutoff of 510 eV", "whole_molecule": {"held_by": "no bond or hydrogen bond, going by distances", "shortest_distances_Å": {"its Hf to an inhibitor's H": 3.04}, "height_of_its_Hf_above_the_undisturbed_layer's_highest_heavy_atom_Å": 3.5, "bader_charge_of_the_bound_molecule_e": 0.0, "binding_energy_eV": {"r²SCAN+rVV10": -0.36, "rev-vdW-DF2": -0.3, "optB88-vdW": -0.47, "spread": "0.17 eV (47%)"}, "vibrations": "estimated", "desorption": {"log10_rate_constant_per_second": {"r²SCAN+rVV10": ["at once", "at once", "at once"], "rev-vdW-DF2": ["at once", "at once", "at once"], "optB88-vdW": [12.2, "at once", "at once"]}}}, "notes_on_the_results": {"doubts": ["The search met a form of the layer that lies 0.47 eV below the one that it was given, and its energies count from that."]}}, "HfO₂": "It wasn't calculated, since this layer isn't shown to stay at any of these temperatures, by any of the methods."}, "precursor_on_a_layer_with_one_molecule_missing": {"Ru(0001)": {"cell": "1.57 nm², with 235 atoms in the slab and its layer, 2×2 k-points and a cutoff of 510 eV", "whole_molecule": {"held_by": "no bond or hydrogen bond, going by distances", "shortest_distances_Å": {"its Hf to an inhibitor's H": 2.94}, "height_of_its_Hf_above_the_undisturbed_layer's_highest_heavy_atom_Å": 2.5, "bader_charge_of_the_bound_molecule_e": 0.0, "binding_energy_eV": {"r²SCAN+rVV10": -0.38, "rev-vdW-DF2": -0.35, "optB88-vdW": -0.53, "spread": "0.18 eV (47%)"}, "vibrations": "estimated", "desorption": {"log10_rate_constant_per_second": {"r²SCAN+rVV10": ["at once", "at once", "at once"], "rev-vdW-DF2": ["at once", "at once", "at once"], "optB88-vdW": [11.5, 12.5, 13.1]}}}, "notes_on_the_results": {"doubts": ["The search met a form of the layer that lies 0.75 eV below the one that it was given, and its energies count from that."]}}, "HfO₂": "It wasn't calculated, since this layer isn't shown to stay at any of these temperatures, by any of the methods."}, "comparison": {"about": "These are calculated steps on ideal slabs, and no forecast of whether or where a film grows, even where the methods agree. A rule that we built on such steps called 22 of 50 published cases of selective deposition rightly (44%), where always saying “no selectivity” gets 25. What follows comes from the same states as the rates above. The precursor's uptake is how often an empty site gains it for at least a second. Where the bound molecule stays that long, every collision is assumed to count, less any that a calculated saddle before that state turns back. Otherwise it's the collisions times the chance of its likeliest reaction that leaves its central atom there. It has a range where a product can fall back or carry that atom off, or where the whole molecule, if it ignored its neighbours, would fill most sites but leaves within a second, as the further step that uses that state up takes a second or no time. Where r²SCAN+rVV10 has a by-product leave within that second, its calculated exit is the further step, and gives no range. By our own criterion the inhibitor stays where a lone molecule takes the layer's form within 100 s at 100 Pa, and then can't return to the gas within a second. A form that loses an H to a metal, or an acidic one to a bare metallic nitride's N or a metal's adsorbed O (whose hop to the metal is assumed), stays instead unless it's over 0.2 eV uphill in free energy, with that H adsorbed or gone as H₂ at 0.1 Pa, and always where we lack the H's energy. The layer is then taken to be complete, unless heat removes one of its molecules, or takes one over the top of a scission on a metal (other than a β hydrogen's), within a second, which may only thin it, and the precursor then has no rate. Nor has it where a form that wouldn't last crosses such a top, or loses one of two fragments other than H, sooner than it returns to the gas. Otherwise, where no form stays the surface is taken to be clean, though a few molecules may still break there, and where only another form does, whose layer wasn't calculated, the precursor has no rate. A layer is full by our own cut-off on what a further molecule gains, and a missing molecule's site is as it was before the inhibitor came. Further bonds, cross-links and reactions of a molecule's leftover ligands are left out, and only a few sorts of loss were searched. A form that has given off a by-product is assumed not to return, though on a hydroxylated oxide it might, by taking a neighbouring OH's proton.", "the_inhibitor's_fate": {"Ru(0001)": {"r²SCAN+rVV10": ["stays", "stays", "stays"], "rev-vdW-DF2": ["stays", "stays", "stays"], "optB88-vdW": ["stays", "stays", "stays"]}, "HfO₂": {"r²SCAN+rVV10": ["reacts too slowly to stay", "reacts too slowly to stay", "reacts too slowly to stay"], "rev-vdW-DF2": ["reacts too slowly to stay", "reacts too slowly to stay", "reacts too slowly to stay"], "optB88-vdW": ["reacts too slowly to stay", "reacts too slowly to stay", "reacts too slowly to stay"], "HSE06-D3(BJ)": ["reacts too slowly to stay", "reacts too slowly to stay", "reacts too slowly to stay"], "ωB97M-V": ["reacts too slowly to stay", "reacts too slowly to stay", "reacts too slowly to stay"]}}, "log10_of_the_precursor's_uptake_on_Ru(0001)_over_that_on_HfO₂": {"without the inhibitor": {"r²SCAN+rVV10": [0.0, 0.0, 0.0], "rev-vdW-DF2": [0.0, 0.0, 0.0], "optB88-vdW": [0.0, 0.0, 0.0], "spread": [0.0, 0.0, 0.0]}}, "at_250_C": {"the inhibitor": "By r²SCAN+rVV10, on Ru(0001) the inhibitor stays, and on HfO₂ it reacts too slowly to stay. On Ru(0001) each of its molecules keeps a reactive group on its Si, whose further reactions are left out. On Ru(0001) no rate is given for the layer's loss by H₂O. On HfO₂ the inhibitor would react in about 10^3.6 s, so a longer dose or a slightly lower barrier would leave some of it.", "without the inhibitor": "By r²SCAN+rVV10, on Ru(0001) the precursor binds by 2.9 eV and stays, and is assumed to be taken up at every collision, which is an upper limit, as any barrier on its way in is left out. On HfO₂ the precursor binds by 2.8 eV and stays, and is assumed to be taken up at every collision, which is an upper limit, as any barrier on its way in is left out. Its calculated uptake is within tenfold on the two by all 3 methods. It's over 1 s⁻¹ on both by all 3 methods."}}}